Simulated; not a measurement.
{"formula": "V2CoNi6", "space_group": "Fmmm", "property": "plasma frequency and Fermi velocity", "method": {"name": "r²SCAN", "program": "The DFT code and BoltzTraP2 26.3.1", "known_error": "In our tests on 28 metals, its plasma frequencies missed the measured ones by 13% in the median and were mostly too high, most of all in the magnets Fe and FeSn, at 1.7 and 2.6 times the measured."}, "notes": ["BoltzTraP2 interpolated the bands from 1260 irreducible k-points. The sums over the Fermi surface are at 300 K, without spin–orbit coupling. The plasma frequency is Drude's, unscreened. All electrons are taken to have one mean free path λ, which isn't calculated. Correlations that make electrons heavier are left out.", "These are the figures of the magnetic order that is given, and can change much with that order.", "The remaining notes are on the crystal's structure and ground state.", "r²SCAN puts the magnetic metals Cr, Fe and Co too low in energy beside many of their compounds, so one that has been made can seem unstable, most of all where that element is among its competing phases.", "r²SCAN can give a metal moments that are too large, or that the real one lacks, and can choose the wrong order."], "values": {"plasma_frequency_eV": 2.56, "rms_fermi_velocity_1e5_m_per_s": 1.97, "resistivity_times_mean_free_path_1e-16_ohm_m2": 16.6, "lowest_plasma_frequency_eV": 1.74, "highest_plasma_frequency_eV": 2.97, "resistivity_times_mean_free_path_along_best_axis_1e-16_ohm_m2": 12.6, "resistivity_times_mean_free_path_along_worst_axis_1e-16_ohm_m2": 31.6}, "structure": {"cell": {"a": 3.527, "b": 10.446, "c": 10.692}, "sites": [["V", "8i", 0, 0, 0.3439], ["Co", "4a", 0, 0, 0], ["Ni", "8h", 0, 0.3308, 0], ["Ni", "16m", 0, 0.1644, 0.1686]], "relaxed_in": "r²SCAN", "starting_structure": "a calculated one from the Alexandria database"}, "ground_state": {"method": "r²SCAN", "program": "dft", "energy_above_hull_meV_per_atom": 104, "magnetic_order": "antiferromagnetic"}, "notes_on_the_results": {"notes": ["The plasma frequency is 2.97 eV along a, 2.80 along c and 1.74 along b, with a root mean square of 2.56. On their own k-mesh, these sums have 0.71 states per eV and atom at the Fermi level.", "The resistivity times λ is 12.6 × 10⁻¹⁶ Ω m² along a, 14.4 along c and 31.6 along b, with a harmonic mean of 16.6."]}, "run_times": {"this_property": ["r²SCAN single point with band energies, 15 runs (18 atoms, 450 k-points, spin-polarised): from 34 s (bands at 88 k-points) to 67 s (bands at 242 k-points) on 16 vCPUs, summing to 14 min.", "BoltzTraP2, band interpolation and Boltzmann transport, 4 runs (18 atoms, 30 bands): from 7 s (88 irreducible k-points) to 20 s (1,260 irreducible k-points) on 4 vCPUs (AMD EPYC), summing to 45 s.", "Together these used 3.7 vCPU-hours."]}}